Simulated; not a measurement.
{"formula": "Y4C2F", "space_group": "Imma", "property": "orbital make-up of the electronic states", "method": {"name": "r²SCAN, with Löwdin's projections of the states", "program": "our DFT code", "known_error": "In our tests on 61 crystals, our DFT code and VASP agreed within 0.05 eV on a centre and 1 point on a share nine times in ten, but another choice of orbitals often changes a share by 10 to 60% of itself, and typically moves a centre by 0.1 eV, or by 0.3 for an early metal's d and 0.7 for a metal's p."}, "notes": ["Our DFT code projects the states on free atoms' orbitals, made orthogonal by Löwdin's method, and our own script averages over energy, so counts and shares are approximate.", "A shell's centre is the mean energy of the middle 80% of its filled states, over all its element's atoms, and its marks are the means around their 10% and 90% points. Its count includes its share of the bonds, so a formally empty shell has one too.", "What a shell has below the lowest energy that is counted, as in the 2s bands of N, O and F, is left out, so its count can be short.", "Energies are from the Fermi level, and states are counted down to −12 eV. A shell may have gaps between its marks, so its centre is a mean and needn't be a level. Weight in a distant band can pull a mark far out, and the centre too.", "Densities of states are of both spins, and are converged to about 5%, except beside narrow peaks and in dips. Those at the Fermi level are averaged over about 0.1 eV, so beside a steep edge they take in its tail.", "The rest of the states lies in shells that aren't named, such as most elements' outer s, or in no orbital, as between the atoms. Most metals' empty p shells aren't projected on, so their neighbours' counts and shares take in part of that weight.", "The d shell of Y is wide enough to take in part of the neighbours' states, so its weight in the filled states and at the Fermi level can be too high."], "structure": {"cell": {"a": 7.212, "b": 7.282, "c": 10.117}, "sites": [["Y", "8h", 0, 0.0171, 0.2433], ["Y", "8i", 0.2299, 0.25, 0.0064], ["C", "4a", 0, 0, 0], ["C", "4c", 0.25, 0.25, 0.25], ["F", "4b", 0, 0, 0.5]], "relaxed_in": "r²SCAN", "starting_structure": "a calculated one from the Alexandria database"}, "values": {"filled_shells": {"Y 4d": {"electrons_per_atom": 1.8, "centre_eV": -2.43, "lower_mark_eV": -8.6, "upper_mark_eV": -0.3}, "C 2p": {"electrons_per_atom": 3.4, "centre_eV": -2.18, "lower_mark_eV": -3.1, "upper_mark_eV": -1.5}, "F 2p": {"electrons_per_atom": 5.6, "centre_eV": -8.45, "lower_mark_eV": -8.6, "upper_mark_eV": -8.3}}, "states_at_the_fermi_level_per_eV_per_atom": 0.4, "mean_states_per_eV_per_atom_in_ranges_from_the_fermi_level": {"−1.5 to 0 eV": 0.29, "−0.3 to 0 eV": 0.33, "0 to 0.3 eV": 0.49, "0 to 1.5 eV": 0.45}, "shares_at_the_fermi_level_percent": {"Y 4d": 89, "C 2p": 4, "F 2p": 1, "the rest": 7}, "states_at_the_fermi_level_per_eV_per_atom_of_its_element": {"Y 4d": 0.62, "C 2p": 0.05, "F 2p": 0.023}}, "ground_state": {"method": "r²SCAN", "program": "our DFT code", "energy_above_hull_meV_per_atom": 39, "magnetic_order": "none"}, "notes_on_the_results": {"notes": ["Within 1.5 eV of the Fermi level the density of states, per eV and atom and averaged over about 0.1 eV, is highest (0.54) at +0.70 eV. Within 1.5 eV of the Fermi level it is lowest (0.021) at −1.30 eV."]}, "run_times": {"this_property": ["Our DFT code, r²SCAN single point with density of states (14 atoms, 7×7×7 k-mesh, 13×13×13 k-mesh for the density of states): 42 s on 16 vCPUs (AMD EPYC)."]}}